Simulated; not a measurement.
{"formula": "BaSr2PbBr8", "space_group": "Pmmm", "property": "refractive index and optical absorption", "method": {"name": "r²SCAN with spin–orbit coupling, by independent particles, with the shift that would give HSE06's gap without the coupling, and without excitons, local fields or phonons", "program": "dft", "known_error": "In our tests it missed 15 measured gaps of compounds of Tl, Pb or Bi by 0.4 eV on average, mostly too low, and eight refractive indices were 4% too high."}, "notes": ["Each transition is smeared by 0.1 eV, which limits how well an onset is placed.", "In our tests on five halides of Tl or Pb, HSE06's gap with the coupling was 0.4 to 1.0 eV narrower than the measured one.", "The remaining notes are on the crystal's structure and ground state.", "Without spin–orbit coupling, the gap in r²SCAN+rVV10 of a halide of Tl or Pb is typically about 10% too narrow.", "With spin–orbit coupling a gap in r²SCAN+rVV10 is usually too narrow, so it needn't be nearer the real one than the gap without."], "values": {"refractive_index_at_long_wavelengths": 1.94, "electronic_permittivity": 3.76, "refractive_index_at_589_nm": 2.01, "refractive_index_at_589_nm_by_polarisation": {"along a": 2.01, "along b": 2.02, "along c": 2.01}, "birefringence_at_long_wavelengths": 0.009, "birefringence_at_589_nm": 0.011, "abbe_number": 18, "onset_of_direct_absorption_at_1_per_μm_eV": 3.79, "onset_above_band_gap_eV": 0.06, "onset_of_direct_absorption_at_10_per_μm_eV": 3.93, "direct_absorption_at_589_nm_per_μm": 0, "efficiency_of_an_ideal_solar_cell_0.5_μm_thick_by_direct_absorption_percent": 0.3}, "structure": {"cell": {"a": 5.266, "b": 7.43, "c": 10.443}, "sites": [["Ba", "1a", 0, 0, 0], ["Sr", "2t", 0.5, 0.5, 0.2551], ["Pb", "1c", 0, 0, 0.5], ["Br", "2o", 0.5, 0.2605, 0], ["Br", "2p", 0.5, 0.2461, 0.5], ["Br", "4u", 0, 0.2549, 0.258]], "relaxed_in": "r²SCAN+rVV10", "starting_structure": "a calculated one from the Alexandria database"}, "ground_state": {"method": "r²SCAN+rVV10", "program": "dft", "energy_above_hull_meV_per_atom": 33, "magnetic_order": "none"}, "notes_on_the_results": {"notes": ["Every transition is moved up by 0.50 eV, which without the coupling would make the least direct gap 4.66 eV, as in HSE06. The coupling narrows r²SCAN's least direct gap by 0.90 eV, to 3.26 eV, which the shift makes 3.75 eV. It narrows r²SCAN's band gap by 0.84 eV, and the same change turns the 4.57 eV in HSE06 into 3.73 eV.", "The polarisations' onsets lie close together: their spread, from where one reaches 1 per μm to where all do, is 0.05 eV.", "Up to 11 eV, the mean ε₂, smoothed by 0.1 eV, has peaks of 3.2 at 4.2 eV, 3.7 at 5.8 eV and 5.5 at 7.7 eV.", "Without the coupling, by the same functional and shift, absorption would reach 1 per μm at 4.67 eV, which is 0.10 eV above its band gap of 4.57 eV; the spread between polarisations would be 0.17 eV; the index at 589 nm would be 1.98; the Abbe number would be 23.0; a film's efficiency would be 0.0%.", "The remaining notes are on the crystal's structure and ground state.", "The crystal's relaxation began in space group P2/m with 12 atoms in the primitive cell, and ended within 0.03 Å of the higher symmetry of space group Pmmm."]}, "run_times": {"this_property": ["r²SCAN single point, 2 runs (12 atoms): 10 s (24 k-points) and 23 s (96 k-points) on 4 vCPUs (Intel Xeon).", "r²SCAN single point with band energies, 2 runs (12 atoms, 24 k-points): 10 s (bands at 41 k-points) and 17 s (bands at 68 k-points) on 16 vCPUs (Intel Xeon).", "HSE06 single point with band energies (12 atoms, 12 k-points, bands at 5 k-points): 13 s on 16 vCPUs (Intel Xeon).", "r²SCAN+SOC single point with band energies (12 atoms, 24 k-points, with a search for the band edges over many further k-points): 25 s on 16 vCPUs (Intel Xeon).", "r²SCAN+SOC single point with independent-particle optics (12 atoms, 45 k-points, 1,215-point k-mesh for the optics, 272 bands): 18 min on 16 vCPUs (Intel Xeon).", "r²SCAN single point with independent-particle optics (12 atoms, 45 k-points, 1,215-point k-mesh for the optics, 136 bands): 1.9 min on 16 vCPUs (Intel Xeon).", "r²SCAN single point with independent-particle optics (12 atoms, 54 k-points, 136 bands, k·p interpolation between the k-points): 2.1 min on 4 vCPUs (Intel Xeon).", "Together these used 5.8 vCPU-hours."]}}